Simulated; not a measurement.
{"formula": "SrAg3Ga9", "space_group": "C2/m", "property": "relaxed structure and formation energy", "method": {"name": "r²SCAN", "program": "dft", "known_error": "On alloys and other crystals with few anions or none in our tests, it missed measured formation enthalpies by 0.05 eV per atom and volumes by 1.5% on average. Its competing phases and elements may have used any of our builds. Put on one zero, their energies agreed within 0.13 meV per atom in nine of ten, but about one magnetic run in fifty ended in another state."}, "notes": ["A learned potential took the relaxation's first steps, and DFT finished it. No distortion of lower symmetry was looked for, except any that an order of spins or orbitals brings, so the crystal may be unstable against one.", "The hull is built from a list of measured and predicted phases of these elements, in the same method. Most of those were relaxed by a learned potential and then loosely by DFT, which in a few left the potential's cell as it was.", "In our tests the cohesive energies of 22 transition metals missed by 0.4 eV per atom on average, and a compound carries its elements' errors in proportion.", "The states at the Fermi level are averaged over about 0.1 eV.", "A label such as Ag1 counts that element's sites, in the structure's order.", "The formation energy is relative to fcc Sr (ferromagnetic in r²SCAN, unlike the real metal; the moments lower that metal by about 8 meV per Sr atom), fcc Ag and α-Ga.", "Our list of phases has no other structure of this formula, so none was compared."], "structure": {"cell": {"a": 5.767, "b": 13.128, "c": 7.047, "beta": 113.17}, "sites": [["Sr", "2a", 0, 0, 0], ["Ag", "2d", 0, 0.5, 0.5], ["Ag", "4e", 0.25, 0.25, 0], ["Ga", "2c", 0, 0, 0.5], ["Ga", "8j", 0.1096, 0.3923, 0.2173], ["Ga", "8j", 0.1802, 0.1793, 0.3551]], "relaxed_in": "r²SCAN", "before_relaxation": {"source": "a calculated one from the Alexandria database", "space_group": "C2/m", "cell": {"a": 5.724, "b": 13.857, "c": 7.037, "beta": 113.42}, "sites": [["Sr", "2a", 0, 0, 0], ["Ag", "2d", 0, 0.5, 0.5], ["Ag", "4e", 0.25, 0.25, 0], ["Ga", "2c", 0, 0, 0.5], ["Ga", "8j", 0.1087, 0.3911, 0.2193], ["Ga", "8j", 0.1736, 0.1788, 0.3559]]}}, "values": {"formation_energy_eV_per_atom": -0.075, "energy_above_hull_meV_per_atom": 114, "cohesive_energy_eV_per_atom": 2.84, "band_gap_eV": 0.0, "states_at_fermi_level_per_eV_per_atom": 0.31, "unenhanced_sommerfeld_coefficient_mJ_per_K2_per_mol_of_atoms": 0.74, "density_g_per_cm3": 7.03, "volume_Å3_per_atom": 18.87, "magnetic_order": "none", "dimensions_of_bonding": 3, "is_polar": false, "nearest_neighbours_Å": {"Ga–Ga": 2.64, "Ag–Ga": 2.71, "Sr–Ga": 3.29}, "neighbours": {"Sr": "14 Ga at 3.29 to 3.53 Å and 6 Ag (2 at 3.57 and 4 at 3.58 Å)", "Ag1": "10 Ga (4 at 2.71, 2 at 2.88 and 4 at 2.92 Å) and 2 Sr at 3.57 Å [icosahedron]", "Ag2": "8 Ga at 2.73 to 2.90 Å, 2 Ag at 2.88 Å and 2 Sr at 3.58 Å [icosahedron]", "Ga1": "8 Ga (4 at 2.74 and 4 at 2.91 Å), 2 Ag at 2.88 Å and 2 Sr at 3.52 Å [icosahedron]", "Ga2": "3 Ag (1 at 2.71, 1 at 2.73 and 1 at 2.76 Å), 7 Ga at 2.74 to 3.18 Å and 2 Sr at 3.48 and 3.53 Å", "Ga3": "6 Ga at 2.64 to 3.18 Å, 3 Ag (1 at 2.84, 1 at 2.90 and 1 at 2.92 Å) and 1 Sr at 3.29 Å"}, "lowest_mixture_of_other_formulas": [{"formula": "SrGa4", "space_group": "I4/mmm", "share_of_atoms": 0.385, "formation_energy_eV_per_atom": -0.479, "structure_is_from": "the Materials Project"}, {"formula": "Ag3Ga", "space_group": "R3", "share_of_atoms": 0.308, "formation_energy_eV_per_atom": -0.014, "structure_is_by_analogy": true}, {"formula": "Ga", "share_of_atoms": 0.308}], "energy_above_that_mixture_meV_per_atom": 114}, "notes_on_the_results": {"notes": ["No moments survive from a start with parallel spins."]}, "run_times": {"relaxation_and_ground_state": ["The learned potential PET-MAD, first guess at the structure, which DFT may not use (13 atoms): 13 s on 4 vCPUs (AMD EPYC).", "r²SCAN single point, 2 runs (13 atoms): 27 s (180 k-points, light settings) and 39 s (48 k-points, spin-polarised) on 4 vCPUs (Intel Xeon).", "r²SCAN single point, 2 runs (13 atoms): 13 s (180 k-points, spin-polarised, light settings) and 25 s (420 k-points) on 16 vCPUs (Intel Xeon).", "r²SCAN relaxation (13 atoms, 192 k-points, 6 steps): 21 s on 16 vCPUs (Intel Xeon).", "r²SCAN single point with band energies (13 atoms, 240 k-points, bands at 294 k-points): 30 s on 16 vCPUs (Intel Xeon).", "Together these used 29 vCPU-minutes."]}}